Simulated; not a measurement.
{"formula": "Y3FeAl3Ge2", "space_group": "P-62m", "property": "relaxed structure and formation energy", "method": {"name": "r²SCAN", "program": "dft", "known_error": "On magnetic metals in our tests, it missed measured formation enthalpies by 0.08 eV per atom and volumes by 2% on average. Its competing phases and elements may have used one too. Put on one zero, their energies agreed within 0.13 meV per atom in nine of ten, but about one magnetic run in fifty ended in another state."}, "notes": ["A learned potential took the relaxation's first steps, and DFT finished it. No distortion of lower symmetry was looked for, except any that an order of spins or orbitals brings, so the crystal may be unstable against one.", "The hull is built from a list of measured and predicted phases of these elements, in the same method. Most of those were relaxed by a learned potential and then loosely by DFT, which in a few left the potential's cell as it was.", "In our tests the cohesive energies of 22 transition metals missed by 0.4 eV per atom on average, and a compound carries its elements' errors in proportion.", "Our list of phases has no other structure of this formula, so none was compared.", "r²SCAN puts the magnetic metals Cr, Fe and Co too low in energy beside many of their compounds, so one that has been made can seem unstable, most of all where that element is among its competing phases. In our tests, the formation energies of CoSb, Co₂P, Zr₂Co, HfCo₂, FeGe, FeSi and Cr₃Si lay about 0.1 to 0.2 eV per atom above measured ones, but those of Pt's alloys with Cr or Fe (CrPt₃, FePt, FePt₃ and Fe₃Pt) lay about as far below.", "r²SCAN can give a metal moments that are too large, or that the real one lacks, and can choose the wrong order."], "caution": "Some of these results are doubtful; see the notes after them.", "values": {"formation_energy_eV_per_atom": -0.71, "energy_above_hull_meV_per_atom": 0, "cohesive_energy_eV_per_atom": 4.66, "band_gap_eV": 0.0, "states_at_fermi_level_per_eV_per_atom": 0.09, "unenhanced_sommerfeld_coefficient_mJ_per_K2_per_mol_of_atoms": 0.22, "density_g_per_cm3": 5.19, "volume_Å3_per_atom": 19.5, "magnetic_order": "antiferromagnetic", "kind_of_order_is_decided_in_this_method": true, "net_moment_μB_per_formula_unit": 0.0, "dimensions_of_bonding": 3, "is_polar": false, "nearest_neighbours_Å": {"Fe–Al": 2.61, "Al–Ge": 2.78, "Y–Fe": 2.85}, "neighbours": {"Y": "1 Fe at 2.85 Å, 4 Ge at 2.97 Å, 6 Al (4 at 3.23 and 2 at 3.30 Å) and 4 Y at 3.65 Å", "Fe": "6 Al at 2.61 Å and 3 Y at 2.85 Å", "Al": "2 Fe at 2.61 Å, 2 Al at 2.71 Å, 2 Ge at 2.78 Å and 6 Y (4 at 3.23 and 2 at 3.30 Å)", "Ge": "3 Al at 2.78 Å and 6 Y at 2.97 Å"}, "lowest_mixture_of_other_formulas": [{"formula": "YFe4Al8", "space_group": "I4/mmm", "share_of_atoms": 0.361, "formation_energy_eV_per_atom": -0.379, "structure_is_from": "the Materials Project"}, {"formula": "YGe", "space_group": "Cmcm", "share_of_atoms": 0.278, "formation_energy_eV_per_atom": -0.977, "structure_is_from": "the Materials Project"}, {"formula": "Y4Ge3", "space_group": "I-43d", "share_of_atoms": 0.194, "formation_energy_eV_per_atom": -1.013, "structure_is_by_analogy": true}, {"formula": "YAl2", "space_group": "Fd-3m", "share_of_atoms": 0.167, "formation_energy_eV_per_atom": -0.581, "structure_is_from": "the Materials Project"}], "energy_above_that_mixture_meV_per_atom": -8}, "structure": {"cell": {"a": 6.966, "c": 4.176}, "sites": [["Y", "3f", 0.4087, 0, 0], ["Fe", "1a", 0, 0, 0], ["Al", "3g", 0.775, 0, 0.5], ["Ge", "2d", "1/3", "2/3", 0.5]], "relaxed_in": "r²SCAN", "before_relaxation": {"source": "a calculated one from the Alexandria database", "space_group": "P-62m", "cell": {"a": 6.95, "c": 4.193}, "sites": [["Y", "3f", 0.406, 0, 0], ["Fe", "1a", 0, 0, 0], ["Al", "3g", 0.7763, 0, 0.5], ["Ge", "2d", "1/3", "2/3", 0.5]]}}, "notes_on_the_results": {"notes": ["The states at the Fermi level are averaged over about 0.1 eV. Its bands overlap so little that this average may be what gives it most of them, so they and the Sommerfeld coefficient are only rough.", "The formation energy is relative to hcp Y (ferromagnetic in r²SCAN, unlike the real metal; the moments lower it by about 40 meV per atom), ferromagnetic bcc Fe, fcc Al and diamond Ge.", "The relaxed crystal is itself among the listed phases, one from Alexandria.", "Any gap is under 0.05 eV, as the valence and conduction bands touch or nearly do. They are at most 0.01 eV apart."]}, "run_times": {"relaxation_and_ground_state": ["The learned potential PET-OMat, first guess at the structure, which DFT may not use (9 atoms): 9 s on 4 vCPUs (AMD EPYC).", "r²SCAN single point, 5 runs: from 10 s (9 atoms, 360 k-points, light settings) to 48 s (9 atoms, 360 k-points, spin-polarised, light settings) on 4 vCPUs (AMD EPYC), summing to 2.4 min.", "r²SCAN single point, 3 runs (18 atoms, spin-polarised, light settings): from 20 s (180 k-points) to 37 s (162 k-points) on 16 vCPUs (AMD EPYC), summing to 85 s.", "r²SCAN relaxation, 7 runs (spin-polarised): from 23 s (18 atoms, 5×5×5 k-mesh, 6 steps) to 36 s (9 atoms, 243 k-points, 6 steps) on 16 vCPUs (AMD EPYC), summing to 3.3 min.", "r²SCAN single point, 3 runs (9 atoms, spin-polarised): from 36 s (96 k-points) to 48 s (360 k-points, light settings) on 4 vCPUs (AMD EPYC), summing to 2.0 min.", "r²SCAN single point with band energies, 4 runs (18 atoms, 135 k-points, spin-polarised): from 25 s (bands at 18 k-points) to 1.7 min (bands at 204 k-points) on 16 vCPUs (AMD EPYC), summing to 3.5 min.", "Together these used 2.5 vCPU-hours."]}}